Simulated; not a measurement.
{"subject": "Segregation of Zn in place of Al to the Σ5 (310)[001] symmetric tilt boundary of NiAl (CsCl type)", "series": ["Guests in place of Al at the Σ5 (310)[001] symmetric tilt boundary of NiAl (CsCl type), in which the guest changes", "Zn in place of Al at the grain boundaries of NiAl (CsCl type), in which the boundary changes"], "method": "Plane-wave PAW r²SCAN, at a cutoff of 480 eV, with no spin–orbit coupling, zero-point energy or entropy. The periodic cell has 168 sites and one guest for every 0.78 nm² of the boundary, 8.6 Å from its images. Its size is fixed, and its second boundary, whose atoms are held, is 13.1 Å away. The learned potential PET-MAD proposed forms at the boundary from 34 starts. r²SCAN relaxed 4 of those forms, mostly the likeliest to be lowest. The perfect crystal, in a cell of 128 sites, was searched likewise. Throughout, the perfect crystal included, the guest replaces one Al atom. It may prefer another sort of site, which isn't compared here. A guest beside a vacancy wasn't tried, and a large one may lie lower there. Relaxations ran to 0.015 eV/Å, looser than the program's default, on 5 k-points with a Gaussian smearing of 0.25 eV. Each energy is a single point on 28 k-points, at a smearing of 0.15 eV, with a search for lower electronic states, extrapolated to no smearing. In those the program solves a few k-points and interpolates to the rest, which isn't its default, and the search's trials take a coarser mesh. The other cells' meshes are about as dense. The other methods are such single points on r²SCAN's lowest structures, scaled to their own volume of NiAl: PBEsol (360 eV, lengths × 0.9993) and RPBE (360 eV, lengths × 1.0186). Neighbours are an element's atoms up to 1.25 times as far as its nearest. A Bader charge is left out where the program warned that the basins are ill-defined. A segregation energy is a form's energy less that of the guest's lowest form in the perfect crystal, so a negative one means that the boundary binds it. Whether the guest would dissolve or precipitate isn't tested.", "known_errors": "In our tests on 6 cases in conducting compounds, twice the area moved the lowest segregation energy by 0.03 eV on average (3% of the mean size, and at most 0.05 eV), and the change in the work of separation by 0.02 eV on average (2% of the mean size, and at most 0.03 eV). Harder searches on other potentials found a form over 0.05 eV lower, in the bulk or at the boundary, in 1 of 20 random cases, and on the faces in 1 of 20. The wider cells were of NiAl, RuAl and TiN, the searches were in those, ZrN and TaN, and neither had a silicide or an antisite.", "lab_check": "Too few measurements could be compared to pass or fail our segregation energies in conducting compounds. Against the only one, a loosely measured free energy in NiAl, r²SCAN bound the guest too strongly, by 438% of the measured size.", "clean_boundary": {"method": "r²SCAN", "crystal": "CsCl type", "sigma": 5, "disorientation_deg": 36.87, "energy_J_m2": 1.22, "excess_volume_A": 0.39, "work_of_separation_J_m2": 3.52, "roomiest_hole_radius_A": 2.18, "roomiest_hole_radius_in_the_bulk_A": 1.6, "repeat_in_coincidence_cells": 1, "found_by": "A search of 664 trials on interatomic potentials, ranked by the learned PET-MAD, varied the grains' slide, the boundary's number of atoms and its repeat, at the crystal's composition. r²SCAN relaxed the lowest candidates, and this is the lowest of those that ended soundly, or the simplest that ties with it."}, "in_the_perfect_crystal": [{"form": "in place of Al", "r²SCAN": {"site_without_the_guest": {"neighbours": "8 Ni at a mean 2.48 Å and 6 Al at a mean 2.86 Å", "Voronoi_volume_A3": 11.7}, "guest_to_neighbours_A": {"Ni": [2.5, 2.5, 2.5, 2.5, 2.5, 2.5, 2.5, 2.5], "Al": [2.85, 2.85, 2.85, 2.85, 2.85, 2.85]}, "guest_Voronoi_volume_A3": 11.9, "largest_move_of_the_host_A": 0.02, "guest_Bader_charge_e": 0.15}}], "at_the_boundary": [{"form": "in place of Al, 1.3 Å from the plane", "such_places_per_nm2": 7.71, "r²SCAN": {"site_without_the_guest": {"neighbours": "6 Ni at a mean 2.48 Å and 6 Al at a mean 2.79 Å", "Voronoi_volume_A3": 12.9}, "guest_to_neighbours_A": {"Ni": [2.45, 2.45, 2.49, 2.49, 2.6, 2.6], "Al": [2.48, 2.71, 2.73, 2.85, 2.85, 2.98]}, "guest_Voronoi_volume_A3": 13.0, "largest_move_of_the_host_A": 0.06, "segregation_energy_eV": -0.33}}, {"form": "in place of Al, on the plane (the roomiest site)", "such_places_per_nm2": 3.86, "r²SCAN": {"site_without_the_guest": {"neighbours": "8 Ni at a mean 2.59 Å and 6 Al at a mean 2.96 Å", "Voronoi_volume_A3": 13.8}, "guest_to_neighbours_A": {"Ni": [2.62, 2.62, 2.62, 2.62, 2.63, 2.63, 2.63, 2.63], "Al": [2.85, 2.85, 2.92, 2.92, 3.06, 3.06]}, "guest_Voronoi_volume_A3": 14.1, "largest_move_of_the_host_A": 0.04, "segregation_energy_eV": -0.05}}, {"form": "in place of Al, 1.9 Å from the plane", "such_places_per_nm2": 7.71, "r²SCAN": {"site_without_the_guest": {"neighbours": "8 Ni at a mean 2.51 Å and 5 Al at a mean 2.89 Å", "Voronoi_volume_A3": 12.5}, "guest_to_neighbours_A": {"Ni": [2.47, 2.47, 2.56, 2.56, 2.56, 2.56, 2.57, 2.58], "Al": [2.71, 2.85, 2.85, 2.93, 3.03]}, "guest_Voronoi_volume_A3": 12.8, "largest_move_of_the_host_A": 0.05, "segregation_energy_eV": 0.0}}, {"form": "in place of Al, 2.9 Å from the plane (the tightest site)", "such_places_per_nm2": 7.71, "r²SCAN": {"site_without_the_guest": {"neighbours": "8 Ni at a mean 2.45 Å and 6 Al at a mean 2.90 Å", "Voronoi_volume_A3": 11.5}, "guest_to_neighbours_A": {"Ni": [2.44, 2.44, 2.47, 2.47, 2.48, 2.48, 2.49, 2.49], "Al": [2.78, 2.84, 2.85, 2.85, 2.94, 3.1]}, "guest_Voronoi_volume_A3": 11.7, "largest_move_of_the_host_A": 0.04, "segregation_energy_eV": 0.09}}], "lowest_form": {"segregation_energy_eV": {"r²SCAN": -0.33, "PBEsol": -0.31, "RPBE": -0.29}, "agreement": "The methods agree on the sign. In r²SCAN, PBEsol and RPBE the boundary binds the guest. They span 0.04 eV, or 12% of the largest."}, "cohesion": {"method": "The cell is parted at the weakest cut that was found for the clean boundary (others may be as weak) by 13 Å of vacuum, with a dipole correction, and relaxed. The change in the work of separation is the guest's energy on the faces less that in its lowest form at the boundary (Rice and Wang's measure), so a positive one strengthens it and a negative one embrittles it. This is ideal brittle parting, with no plasticity, and it matters only as far as the guest gathers there. r²SCAN relaxed 5 of the potential's forms on the faces.", "lab_check": "Too few measurements could be compared to pass or fail our changes to cohesion in conducting compounds. r²SCAN had the right sign for 0 of 2 guests that mechanical tests find to strengthen NiAl's boundaries, or for 2 of 2 with the guest left where the cut finds it. No other compound was checked.", "doubts": ["Some of these results are doubtful; see the notes after them."], "with_the_guest_in_its_lowest_form_on_or_just_under_either_face": {"form": "in place of Al, in the outermost plane of a face that ends in Al and Ni", "r²SCAN": {"site_without_the_guest": {"neighbours": "4 Ni at a mean 2.41 Å and 4 Al at a mean 2.88 Å"}, "guest_to_neighbours_A": {"Ni": [2.43, 2.43, 2.45, 2.45], "Al": [2.77, 2.85, 2.85, 3.01]}, "largest_move_of_the_host_A": 0.03, "guest_Bader_charge_e": 0.08, "change_in_work_function_eV": 0.0, "segregation_energy_eV": -0.48}, "change_in_work_of_separation_eV_per_guest": {"r²SCAN": -0.16, "PBEsol": -0.13, "RPBE": -0.28}, "at_this_coverage": {"r²SCAN": {"J_m2": -0.03, "percent_of_the_clean_work": -0.9}}, "agreement": "The methods agree on the sign. In r²SCAN, PBEsol and RPBE it lowers the work of separation of the boundary. They span 0.15 eV, or 54% of the largest."}, "with_the_guest_left_where_that_cut_finds_it": {"form": "in place of Al, 2.5 Å beneath the outermost plane of a face that ends in Ni, though open to the vacuum", "r²SCAN": {"site_without_the_guest": {"neighbours": "6 Ni at a mean 2.49 Å and 5 Al at a mean 2.89 Å"}, "guest_to_neighbours_A": {"Ni": [2.46, 2.46, 2.5, 2.5, 2.58, 2.58], "Al": [2.83, 2.86, 2.86, 2.93, 2.95]}, "largest_move_of_the_host_A": 0.06, "guest_Bader_charge_e": 0.14, "change_in_work_function_eV": -0.01, "segregation_energy_eV": -0.14}, "change_in_work_of_separation_eV_per_guest": {"r²SCAN": 0.19, "PBEsol": 0.2, "RPBE": 0.1}, "at_this_coverage": {"r²SCAN": {"J_m2": 0.04, "percent_of_the_clean_work": 1.1}}, "agreement": "The methods agree on the sign. In r²SCAN, PBEsol and RPBE it raises the work of this parting, which isn't the easiest. They span 0.10 eV, or 50% of the largest."}, "notes_on_the_results": {"doubts": ["In r²SCAN, on the faces, the cell without the guest is magnetic, which may be an artefact."]}}, "structure": {"about": "The lowest form at the boundary, relaxed in r²SCAN, in Å, from the guest outwards. The boundary is normal to z.", "cell": [[8.591, 0.0, 0.0], [0.0, 9.056, 0.0], [0.0, 0.0, 26.144]], "atoms": "Zn 0.00 0.00 0.00; Ni 1.45 0.95 -1.73; Ni -1.45 0.95 -1.73; Al 0.00 0.00 2.48; Ni -1.46 -1.89 -0.73; Ni 1.46 -1.89 -0.73; Ni -1.47 1.72 1.28; Ni 1.47 1.72 1.28; Al 0.00 -0.91 -2.55; Al 0.00 2.67 -0.58; Al -2.85 0.00 -0.01; Al 2.85 0.00 -0.01; Al 0.00 -2.70 1.26; Al -2.87 0.00 2.53; Al 2.87 0.00 2.53; Al 0.00 1.81 -3.48; Al 2.86 -0.92 -2.58; Al -2.86 -0.92 -2.58; Al 2.86 2.70 -0.60; Al -2.86 2.70 -0.60; Al 0.00 -3.64 -1.64; Ni -1.43 -1.86 3.26; Ni 1.43 -1.86 3.26; Al 0.00 2.71 3.11; Al -2.86 -2.69 1.26; Al 2.87 -2.70 1.26; Ni -1.42 0.94 4.21; Ni 1.42 0.94 4.21; Ni 1.43 3.58 -2.47; Ni -1.43 3.58 -2.47; Ni 1.43 0.00 -4.41; Ni 1.43 -2.74 -3.46; Ni -1.43 0.00 -4.41; Ni -1.43 -2.74 -3.46; Ni -4.30 0.93 -1.71; Ni 1.43 -4.51 0.09; Ni -1.43 -4.51 0.09; Ni -4.30 -1.87 -0.74; Ni -4.30 1.70 1.26; Al 2.87 1.81 -3.48; Al -2.87 1.81 -3.48; Al 2.86 -3.64 -1.65; Al -2.86 -3.64 -1.65; Al -2.87 2.71 3.12; Al 2.87 2.71 3.12; Al 0.00 -0.91 5.10; Ni -1.43 -4.49 2.44; Ni 1.43 -4.49 2.44; Al 0.00 -3.63 4.17; Al 0.00 -1.82 -5.27; Ni -4.29 -1.86 3.27; Al 2.86 -0.91 5.11; Al -2.86 -0.91 5.11; Ni 1.43 2.71 -5.27; Ni -1.43 2.71 -5.27; Ni -4.29 0.93 4.23; Ni 4.29 3.59 -2.47; Ni 4.29 0.00 -4.41; Ni 4.29 -2.74 -3.46; Ni 4.29 -4.50 0.09; Al -2.86 -3.63 4.18; Al 2.86 -3.63 4.18; Al 0.00 4.49 -4.32; Al 0.00 1.81 5.99; Al 2.86 -1.83 -5.27; Al -2.86 -1.83 -5.27; Al 0.00 0.92 -6.22; Ni -1.43 3.59 5.00; Ni 1.43 3.59 5.00; Ni -4.29 -4.48 2.45; Ni 1.43 -2.73 5.99; Ni -1.43 -2.73 5.99; Al 2.86 4.49 -4.32; Al -2.86 4.49 -4.33; Al 2.86 1.81 5.99; Al -2.86 1.81 5.99; Al 2.86 0.92 -6.22; Al -2.86 0.92 -6.22; Ni 1.43 0.01 6.94; Ni -1.43 0.01 6.94; Ni 1.43 -3.65 -6.13; Ni -1.43 -3.65 -6.13; Ni 1.43 -0.91 -7.08; Ni -1.43 -0.91 -7.08; Ni 4.29 2.71 -5.27; Ni -4.30 3.59 5.00; Ni 4.30 -2.73 5.99; Al 0.00 3.60 -7.07; Al 0.00 -1.82 7.80; Ni 4.29 0.01 6.94; Al 0.00 4.50 6.85; Ni 4.29 -3.65 -6.13; Ni 4.29 -0.91 -7.08; Ni 1.43 2.71 7.79; Ni -1.43 2.71 7.79; Ni 1.43 1.82 -8.07; Ni -1.43 1.82 -8.07; Al 0.00 -2.73 -7.96; Al 2.86 3.60 -7.07; Al -2.87 3.60 -7.07; Al 2.86 -1.82 7.80; Al -2.86 -1.82 7.80; Al 2.86 4.50 6.85; Al -2.86 4.50 6.85; Al 0.00 0.92 8.74; Al 2.86 -2.73 -7.96; Al -2.87 -2.73 -7.96; Al 0.00 -0.01 -8.89; Al 2.86 0.92 8.74; Al -2.86 0.92 8.74; Ni 4.29 2.71 7.79; Ni 4.29 1.82 -8.07; Al 2.86 -0.01 -8.89; Al -2.87 -0.01 -8.89; Ni 1.43 -3.65 8.65; Ni -1.43 -3.65 8.65; Ni 1.43 -0.91 9.61; Ni -1.43 -0.91 9.61; Ni 1.43 4.47 -8.84; Ni -1.44 4.47 -8.84; Ni 1.43 -1.78 -9.80; Ni -1.44 -1.78 -9.80; Al 0.00 3.60 9.59; Al 0.00 2.71 -9.96; Ni 4.29 -3.65 8.65; Ni 4.29 -0.91 9.61; Al 2.86 3.60 9.59; Al -2.87 3.60 9.59; Al 2.86 2.71 -9.96; Al -2.87 2.71 -9.96; Ni 1.43 0.85 -10.63; Ni -1.44 0.85 -10.63; Ni 4.29 4.47 -8.84; Al 0.00 -2.73 10.48; Ni 1.43 1.83 10.59; Ni 4.29 -1.78 -9.80; Ni -1.43 1.83 10.59; Al 0.00 -3.64 -10.54; Al 2.86 -2.73 10.48; Al -2.87 -2.73 10.48; Al 0.00 -0.01 11.42; Ni 4.29 0.85 -10.63; Al 2.86 -3.64 -10.54; Al -2.87 -3.64 -10.54; Ni 4.29 1.83 10.59; Al 2.86 -0.01 11.42; Al -2.87 -0.01 11.42; Al 0.00 -0.95 -11.81; Al 2.86 -0.95 -11.81; Al -2.87 -0.95 -11.81; Ni 1.43 4.48 11.36; Ni -1.44 4.48 11.36; Ni 1.43 3.72 -11.81; Ni -1.44 3.72 -11.81; Ni 1.43 -1.78 12.32; Ni -1.44 -1.78 12.32; Al 0.00 2.71 12.48; Ni 4.29 4.48 11.36; Al 2.86 2.71 12.48; Al -2.87 2.71 12.48; Ni 1.43 0.85 -12.99; Ni -1.44 0.85 -12.99; Ni 4.29 3.72 -11.81; Ni 4.29 -1.78 12.32; Al 0.00 -3.64 13.06; Ni 4.29 0.85 -12.99; Al 2.86 -3.64 13.06; Al -2.87 -3.64 13.06"}, "run_times": ["relaxations with the learned potential PET-MAD, which propose the guest's sites, 3 runs (128 to 168 atoms): 46 to 101 s each on 16 vCPUs (AMD EPYC).", "r²SCAN relaxation, 8 runs (128 to 168 atoms): 86 to 267 s each on 8 vCPUs (AMD EPYC).", "r²SCAN single point, with a search for lower electronic states, in the DFT code, 8 runs (128 to 168 atoms): 30 to 149 s each on one H200.", "PBEsol stresses of the perfect crystal, for its lattice, in the DFT code (2 atoms): 5 s on 16 vCPUs (AMD EPYC).", "PBEsol single point, with a search for lower electronic states, in the DFT code, 6 runs (128 to 168 atoms): 22 to 40 s each on one H200.", "PBEsol single point, with a search for lower electronic states, in the DFT code (128 atoms): 56 s on 16 vCPUs (AMD EPYC).", "RPBE stresses of the perfect crystal, for its lattice, in the DFT code (2 atoms): 7 s on 16 vCPUs (AMD EPYC).", "RPBE single point, with a search for lower electronic states, in the DFT code (128 atoms): 27 s on one H100.", "RPBE single point, with a search for lower electronic states, in the DFT code (128 atoms): 88 s on 16 vCPUs (AMD EPYC).", "r²SCAN single point, with a search for lower electronic states, in the DFT code, 2 runs (168 atoms): 42 to 107 s each on one H100.", "RPBE single point, with a search for lower electronic states, in the DFT code, 5 runs (168 atoms): 21 to 38 s each on one H200.", "r²SCAN relaxation, 7 runs (168 atoms): 24 to 35 s each on one H200."]}